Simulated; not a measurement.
{"formula": "EuPdGe3", "space_group": "I4mm", "property": "magnetic ground state among collinear orders", "method": {"name": "r²SCAN", "program": "dft", "known_error": "On compounds whose moments are Eu's in our tests, it told rightly whether a magnet has a net moment or is an antiferromagnet in 40 of 65, gave a net moment to 25 of the 51 antiferromagnets, and gave moments to all 6 that have no magnetic order. Its competing phases and elements may have used one too. Put on one zero, their energies agreed within 0.13 meV per atom in nine of ten, but about one magnetic run in fifty ended in another state."}, "notes": ["The moments are spins alone, and a site's is that within a sphere whose radius is about 0.4 of its atom's shortest bond.", "r²SCAN puts Eu's filled 4f levels too high, which narrows the gap of a compound of divalent Eu or closes it, and its volume can be 5% too small.", "r²SCAN can choose the wrong magnetic order in a metal."], "caution": "Some of these results are doubtful; see the notes after them.", "structure": {"cell": {"a": 4.463, "c": 10.09}, "sites": [["Eu", "2a", 0, 0, 0], ["Pd", "2a", 0, 0, 0.3513], ["Ge", "2a", 0, 0, 0.5948], ["Ge", "4b", 0, 0.5, 0.2416]], "relaxed_in": "r²SCAN", "starting_structure": "a calculated one from the Materials Project"}, "values": {"magnetic_order": "antiferromagnetic", "kind_of_order_is_decided_in_this_method": true, "net_moment_μB_per_formula_unit": 0.0, "site_moments_μB": {"Eu": [6.82, -6.82]}, "list_of_orders": [{"order": "the ground state's order (spins opposed in none of the Eu–Eu pairs at 4.46 Å and all at 5.95 Å)", "energy_meV_per_magnetic_atom": -8.5}, {"order": "spins opposed in all of the Eu–Eu pairs at 4.46 Å and half at 5.95 Å", "energy_meV_per_magnetic_atom": -2.8}, {"order": "spins opposed in half of the Eu–Eu pairs at 4.46 Å and half at 5.95 Å", "energy_meV_per_magnetic_atom": -2.7}, {"order": "parallel spins", "energy_meV_per_magnetic_atom": 0}]}, "measured": ["The measured magnetic order is antiferromagnetic, by magnetic susceptibility and heat capacity, at low temperature (Kaczorowski et al., Solid State Communications, 2012).", "A real order can be non-collinear, or repeat over a longer distance than any of the few arrangements that are calculated."], "ground_state": {"method": "r²SCAN", "program": "dft", "energy_above_hull_meV_per_atom": 0}, "notes_on_the_results": {"notes": ["By their coarse meshes of k-points, the list's energies can be several meV off.", "Spins are parallel out to 4.46 Å, and opposed in all of the Eu–Eu pairs at 5.95 Å and in none at 6.31 Å. The spins form alternating (001) layers, 5.0 Å apart.", "This is the lowest state found from four collinear starts. The list's distances and energies, per Eu, are from rougher runs with fewer k-points, on the structure relaxed from parallel spins. With the full k-points, and relaxed only where that promised a gain, this state lies 8.0 meV per Eu below parallel spins. Relaxing this order promised next to no gain, so its structure is the one to which the parallel start relaxed."]}}